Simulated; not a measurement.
{"formula": "AgO", "space_group": "I4_1/a", "property": "Seebeck coefficient against doping and temperature", "of": {"carriers": "holes"}, "method": {"name": "Boltzmann equation at a constant relaxation time, on r²SCAN's bands with spin–orbit coupling", "program": "The DFT code and BoltzTraP2 26.3.1", "known_error": "In our tests on 18 doped crystals with gaps under 1 eV in r²SCAN, it missed 76 measured coefficients by 24 μV/K in the median, and nine in ten by under 100."}, "notes": ["BoltzTraP2 interpolated the bands from 399 k-points that symmetry leaves distinct, and misses further points near the edges by about 1 meV.", "The undoped values hang on the gap, and the coefficient above all on the assumption that electrons and holes have the same relaxation time.", "Each mass is that of one parabolic band with as many holes and the same conductivity or Seebeck coefficient. Those are of the holes alone, and count the undoped crystal's own among them.", "The values without an axis are for grains of all orientations side by side.", "While one sign of carrier conducts, the coefficient depends on how the relaxation time changes with energy, and not on its length. The second set of values has scattering in proportion to the density of states, which in doped crystals missed measurements by more, nearly always falling short, and sometimes had the wrong sign.", "Doping only moves the Fermi level in the static crystal's bands, which is crude at 10²¹ per cm³. Phonon drag and polarons are left out, and whether the crystal can be so doped or so heated isn't calculated."], "caution": "Some of these results are doubtful; see the notes after them.", "values": {"net_doping_per_cm3": [1e+18, 1e+19, 1e+20, 1e+21], "seebeck_coefficient_microvolt_per_K": {"300 K": [-10, 377, 251, 95], "600 K": [-48, -19, 187, 156], "900 K": [-14, -8, 51, 177]}, "seebeck_coefficient_with_scattering_by_density_of_states_microvolt_per_K": {"300 K": [98, 332, 189, 66], "600 K": [-45, -20, 150, 113], "900 K": [-43, -38, 10, 125]}, "seebeck_coefficient_by_axis_microvolt_per_K": {"a": {"300 K": [332, 428, 256, 93], "600 K": [186, 206, 280, 152], "900 K": [161, 165, 199, 182]}, "c": {"300 K": [-333, 242, 237, 102], "600 K": [-239, -223, 0, 170], "900 K": [-163, -160, -117, 164]}}, "conductivity_over_relaxation_time_1e18_per_ohm_m_s": {"300 K": [0.095, 0.21, 1.9, 20], "600 K": [2.2, 2.2, 2.8, 19], "900 K": [7.2, 7.2, 7.3, 19]}, "conductivity_over_relaxation_time_by_axis_1e18_per_ohm_m_s": {"a": {"300 K": [0.069, 0.23, 2.2, 23], "600 K": [1.5, 1.5, 2.8, 22], "900 K": [5.0, 5.0, 5.8, 21]}, "c": {"300 K": [0.15, 0.17, 1.4, 13], "600 K": [3.6, 3.4, 2.8, 14], "900 K": [12, 12, 10, 16]}}, "undoped_seebeck_coefficient_microvolt_per_K": {"300 K": -134, "600 K": -51, "900 K": -15}, "undoped_seebeck_coefficient_with_scattering_by_density_of_states_microvolt_per_K": {"300 K": -9, "600 K": -48, "900 K": -43}, "undoped_seebeck_coefficient_by_axis_microvolt_per_K": {"a": {"300 K": 248, "600 K": 184, "900 K": 160}, "c": {"300 K": -406, "600 K": -241, "900 K": -164}}, "undoped_conductivity_over_relaxation_time_1e18_per_ohm_m_s": {"300 K": 0.096, "600 K": 2.2, "900 K": 7.2}, "undoped_conductivity_over_relaxation_time_by_axis_1e18_per_ohm_m_s": {"a": {"300 K": 0.06, "600 K": 1.5, "900 K": 5.0}, "c": {"300 K": 0.17, "600 K": 3.6, "900 K": 12}}, "undoped_carriers_of_each_sign_per_cm3": {"300 K": 2e+18, "600 K": 4.8e+19, "900 K": 1.7e+20}, "fermi_level_below_the_valence_band_top_eV": {"300 K": [-0.09, -0.06, 0.01, 0.12], "600 K": [-0.1, -0.09, -0.05, 0.1], "900 K": [-0.1, -0.1, -0.08, 0.06]}, "conductivity_mass_in_electron_masses": {"300 K": [1.5, 1.5, 1.5, 1.4], "600 K": [1.5, 1.5, 1.5, 1.5], "900 K": [1.5, 1.5, 1.5, 1.6]}, "seebeck_mass_in_electron_masses": {"300 K": [3.1, 3.1, 3.2, 3.4], "600 K": [3.3, 3.3, 3.3, 3.3], "900 K": [3.2, 3.2, 3.2, 3.1]}, "highest_power_factor_over_relaxation_time_1e10_W_per_m_K2_s": {"300 K": 18, "600 K": 47, "900 K": 60}, "doping_at_that_power_factor_per_cm3": {"300 K": 6e+20, "600 K": 1e+21, "900 K": 1e+21}, "seebeck_coefficient_at_that_power_factor_microvolt_per_K": {"300 K": 122, "600 K": 156, "900 K": 177}, "gap_of_these_bands_eV": 0.23}, "structure": {"origin_choice": 2, "cell": {"a": 6.829, "c": 9.225}, "sites": [["Ag", "8c", 0, 0, 0], ["Ag", "8d", 0, 0, 0.5], ["O", "16f", 0.0836, 0.009, 0.2112]], "relaxed_in": "r²SCAN", "starting_structure": "a measured one from the Crystallography Open Database"}, "ground_state": {"method": "r²SCAN", "program": "dft", "energy_above_hull_meV_per_atom": 0, "magnetic_order": "none"}, "notes_on_the_results": {"notes": ["The undoped crystal's own electrons and holes change the coefficient by 10 μV/K or more up to 10¹⁹ per cm³ at 300 K, up to 10²⁰ at 600 K and up to 10²¹ at 900 K, and the second set's often at heavier doping and lower temperature too. Those values, of which some even have their sign reversed, hang on the gap, and on giving electrons and holes the same relaxation time. r²SCAN usually makes a gap too narrow. HSE06 gives these bands a gap of 0.89 eV.", "The bands have a gap of 0.23 eV, against a gap of 0.24 eV without spin–orbit coupling.", "Within 0.3 eV of their top, the valence bands have maxima at Γ (one valley, shared by 2 bands) and at Γ (one valley, 0.06 eV lower).", "The highest power factor is sought among the dopings of 10¹⁷ to 10²¹ per cm³ that give the coefficient the carriers' own sign, and leave the Fermi level within 0.5 eV of the gap. At 600 and 900 K it is still rising at one of those limits.", "The remaining notes are on the crystal's structure and ground state.", "In r²SCAN, a gap as narrow as this crystal's is often half the real one, or less."]}, "run_times": {"this_property": ["r²SCAN+SOC single point with band energies, 4 runs (16 atoms, 108 k-points): from 20 s (bands at 32 k-points) to 57 s (bands at 182 k-points) on 16 vCPUs (AMD EPYC), summing to 2.6 min.", "BoltzTraP2, band interpolation and Boltzmann transport (16 atoms, 10 bands, 399 irreducible k-points): 6 s on 4 vCPUs (Intel Xeon).", "BoltzTraP2, band interpolation and search for valleys (16 atoms, 10 bands, 399 irreducible k-points): 3 s on 4 vCPUs (Intel Xeon).", "Together these used 43 vCPU-minutes."]}}